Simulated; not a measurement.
{"formula": "BaPdRuO6", "space_group": "P312", "property": "Bader charges", "method": {"name": "r²SCAN, with Bader's analysis of the density", "program": "our DFT code", "known_error": "In our tests on over 100 crystals, our DFT code's and VASP's mean charges of an element differed by 0.01 e in the median, and by about 0.3 e at most, in perchlorates, where our DFT code's match a calculation with all the electrons."}, "notes": ["A Bader charge is not an oxidation state: in a salt it's usually smaller, and in an alloy it also counts how the atoms share the space.", "Our own script averages the atoms' charges, and gives any maximum of the density on a bond between two like atoms of a non-metal or metalloid to those atoms.", "Electrons between the atoms, as in an electride, count as an atom's unless the density has a maximum there.", "The remaining notes are on the crystal's structure and ground state.", "Without a U, r²SCAN can turn an insulating oxide or halide with moments into a metal.", "r²SCAN can give a metal moments that are too large, or that the real one lacks, and can choose the wrong order."], "caution": "The crystal's structure or ground state is in some doubt; see the notes after the results.", "values": {"mean_charges_e": {"Ba": 1.71, "Pd": 1.56, "Ru": 2.21, "O": -0.91}, "mean_basin_volumes_Å3": {"Ba": 25.6, "Pd": 11.0, "Ru": 9.6, "O": 14.6}}, "structure": {"cell": {"a": 5.226, "c": 5.678}, "sites": [["Ba", "1a", 0, 0, 0], ["Pd", "1d", "1/3", "2/3", 0.5], ["Ru", "1f", "2/3", "1/3", 0.5], ["O", "6l", 0.3882, 0.0092, 0.6896]], "relaxed_in": "r²SCAN", "starting_structure": "a calculated one from the Alexandria database"}, "ground_state": {"method": "r²SCAN", "program": "our DFT code", "energy_above_hull_meV_per_atom": 43, "magnetic_order": "ferromagnetic"}, "notes_on_the_results": {"notes": ["The remaining notes are on the crystal's structure and ground state.", "A distortion to a lower symmetry strains the crystal by up to 1.0% and shifts atoms by up to 0.03 Å, which is averaged out in the structure that is given.", "The ground state leaves out spin–orbit coupling, which is strong on Ru, and can change or remove the moments, and with them the order and any gap."]}, "run_times": {"this_property": ["Our DFT code, r²SCAN single point with Bader charges (9 atoms, 672 k-points, spin-polarised): 55 s on 16 vCPUs (AMD EPYC)."]}}